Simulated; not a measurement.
{"material": "amorphous Mg₀.₇Zr₀.₃O₁.₃ on 4H-SiC", "family": "amorphous insulators on GaN and silicon carbide", "design": {"channel": "4H-SiC", "host": "Mg", "guest": "Zr", "share": 0.3, "nitrogen": 0}, "what": "one cell of amorphous Mg₀.₇Zr₀.₃O₁.₃", "formula": "Mg35Zr15O65", "method": "Quenched from the melt with the learned potential PET-MAD, which also gave the vibrations, and relaxed with its cell in r²SCAN (our DFT code). The gap with vibrations is from one snapshot, so its difference from the gap at rest is noisy. A gap is at Γ. It passes over one filled level for every 20 anions, and up to as many empty ones that are spread over fewer than ten atoms. The optical permittivity is from r²SCAN in VASP.", "check_against_measurements": {"summary": "Barriers for holes were compared with 18 photoemission values from three groups, mostly of simple oxides on GaN. A change of insulator within one group's values was 0.63 eV off, against 1.03 eV for predicting no change, but among the metal oxides alone it was hardly better than predicting no change. Barriers for electrons failed the same check (1.6 eV off, no better than no change), and oxynitrides, the interface's own dipole and the other properties are unchecked.", "properties": {"barrier for holes": {"bar": "missed, with an error in a change of 0.63 eV, where 0.5 was allowed and predicting no change gives 1.03", "least_change_taken_as_resolved": "0.65 eV"}}, "failed": {"barrier for electrons": "an error in a change of 1.63 eV, against a bar of 0.50 and 1.60 for predicting no change"}}, "known_limit": "Against 12 measured cases on GaN and SiC, ten of this method's conduction edges were within about 0.8 eV, as often high as low. MgO's was about 3 eV too low, and that of an oxide of Al and Ti 1.5 eV too high. So a change in the barrier for electrons between insulators was no better than predicting none.", "caveats": ["By our own rule, a cell is partly crystallised if its cations' strongest Bragg peak is over half a perfect crystal's. Glassy ones have 0.15 to 0.4 of it, and some lie between.", "The hybrid's gaps of these glasses can miss those of real films by about 2 eV either way. Silica's is 9.9 eV against a measured 8.9 (Afanas'ev and Stesmans, 2000), and MgO's barriers on GaN are 2.3 eV for holes and 0.1 for electrons, against a measured 1.2 and 2.8 (Supardan and colleagues, 2019)."], "quench_ps": 14.1, "partly_crystallised": false, "density_g_cm3": 3.894, "optical_permittivity_zz": 3.46, "gap_ev": {"r2scan": 4.314, "hse06": 5.32, "dielectric_dependent_pbe0": 6.432, "dielectric_dependent_pbe0_with_vibrations": 5.957}, "cations": {"Mg": {"anions_around": 4.829, "median_bond_angstrom": 2.048}, "Zr": {"anions_around": 6.2, "median_bond_angstrom": 2.108}}, "largest_force_left_ev_angstrom": 0.031, "structure_from_learned_potential": {"lattice_angstrom": [[11.171, 0.0, 0.0], [0.0, 11.171, 0.0], [0.0, 0.0, 11.171]], "sites_fractional": [["Zr", 0.7217, 0.4803, 0.3877], ["Mg", 0.6975, 0.0146, 0.9653], ["Mg", 0.2597, 0.2872, 0.3323], ["Mg", 0.8695, 0.0004, 0.4918], ["Mg", 0.0214, 0.3081, 0.4822], ["O", 0.0515, 0.6415, 0.4636], ["O", 0.1952, 0.341, 0.8534], ["O", 0.4777, 0.2463, 0.1887], ["Mg", 0.6551, 0.129, 0.6761], ["Zr", 0.2895, 0.92, 0.9874], ["O", 0.6952, 0.8386, 0.6204], ["O", 0.0936, 0.6432, 0.9741], ["Mg", 0.1816, 0.764, 0.4689], ["O", 0.8545, 0.3726, 0.4577], ["O", 0.3553, 0.7526, 0.255], ["O", 0.2457, 0.1087, 0.3093], ["O", 0.432, 0.3184, 0.9523], ["O", 0.5664, 0.5806, 0.481], ["O", 0.7076, 0.1811, 0.2718], ["Mg", 0.1334, 0.4221, 0.1813], ["O", 0.6558, 0.3, 0.7283], ["Mg", 0.6978, 0.6825, 0.551], ["Mg", 0.8142, 0.0543, 0.2025], ["Mg", 0.4956, 0.8139, 0.1518], ["Zr", 0.7404, 0.8034, 0.2771], ["Zr", 0.4826, 0.6558, 0.8782], ["Zr", 0.8322, 0.88, 0.7394], ["O", 0.601, 0.5323, 0.799], ["O", 0.4012, 0.9621, 0.8428], ["Mg", 0.9595, 0.5894, 0.0803], ["O", 0.3971, 0.2336, 0.7112], ["Mg", 0.4454, 0.7167, 0.4137], ["Mg", 0.0757, 0.0674, 0.3132], ["O", 0.5632, 0.121, 0.9709], ["O", 0.3831, 0.7574, 0.0098], ["O", 0.3379, 0.5659, 0.8124], ["O", 0.917, 0.7083, 0.7511], ["Mg", 0.0394, 0.7804, 0.8847], ["O", 0.397, 0.2826, 0.4425], ["Zr", 0.4206, 0.1556, 0.8776], ["O", 0.7836, 0.6638, 0.4002], ["Mg", 0.7985, 0.5722, 0.8086], ["O", 0.7532, 0.5247, 0.622], ["Mg", 0.1631, 0.2448, 0.993], ["Mg", 0.7603, 0.7773, 0.013], ["O", 0.6987, 0.3617, 0.0272], ["O", 0.1011, 0.5977, 0.2259], ["O", 0.8431, 0.9337, 0.3375], ["O", 0.1117, 0.3766, 0.3527], ["Mg", 0.5891, 0.9644, 0.4884], ["Mg", 0.1771, 0.5354, 0.3872], ["O", 0.2776, 0.1076, 0.9861], ["O", 0.6231, 0.3444, 0.4769], ["O", 0.8054, 0.6029, 0.9864], ["O", 0.708, 0.007, 0.7917], ["O", 0.8955, 0.8909, 0.9214], ["Mg", 0.0235, 0.8641, 0.2042], ["Zr", 0.8755, 0.3123, 0.985], ["O", 0.9999, 0.4046, 0.0683], ["O", 0.0078, 0.1989, 0.9208], ["O", 0.4073, 0.4639, 0.6142], ["O", 0.2436, 0.2894, 0.1421], ["O", 0.2685, 0.5125, 0.0587], ["O", 0.327, 0.4618, 0.2814], ["O", 0.1962, 0.2582, 0.5738], ["Zr", 0.6835, 0.5325, 0.1136], ["Zr", 0.3235, 0.9396, 0.3284], ["O", 0.8042, 0.1429, 0.0362], ["Mg", 0.6367, 0.2127, 0.1111], ["Mg", 0.0421, 0.6354, 0.6388], ["Mg", 0.945, 0.6261, 0.3263], ["O", 0.9488, 0.9664, 0.643], ["O", 0.5171, 0.5294, 0.0221], ["O", 0.639, 0.7063, 0.1473], ["Zr", 0.4102, 0.4084, 0.1272], ["O", 0.1607, 0.8404, 0.0908], ["O", 0.9014, 0.7386, 0.1851], ["Mg", 0.5619, 0.8925, 0.752], ["Mg", 0.427, 0.4663, 0.4267], ["Mg", 0.5847, 0.3843, 0.8953], ["Zr", 0.2676, 0.3735, 0.6892], ["O", 0.7147, 0.9216, 0.12], ["O", 0.1862, 0.7457, 0.65], ["O", 0.6284, 0.7825, 0.884], ["Zr", 0.2907, 0.8843, 0.6967], ["O", 0.3084, 0.6156, 0.4685], ["O", 0.1776, 0.8865, 0.8464], ["O", 0.3436, 0.8546, 0.4895], ["O", 0.4366, 0.7608, 0.7167], ["O", 0.8234, 0.5076, 0.2323], ["O", 0.458, 0.0577, 0.4041], ["O", 0.9762, 0.1341, 0.4384], ["Mg", 0.3293, 0.6296, 0.6448], ["Mg", 0.0615, 0.1097, 0.6105], ["Mg", 0.8281, 0.3585, 0.6513], ["Mg", 0.9537, 0.0473, 0.9927], ["O", 0.9652, 0.2538, 0.647], ["O", 0.3915, 0.9655, 0.1517], ["O", 0.2265, 0.0328, 0.6155], ["O", 0.5851, 0.462, 0.2553], ["O", 0.7206, 0.0878, 0.52], ["O", 0.9918, 0.0327, 0.1627], ["O", 0.1192, 0.4854, 0.6938], ["Mg", 0.3439, 0.1398, 0.1543], ["Mg", 0.544, 0.2181, 0.3522], ["O", 0.501, 0.0317, 0.6371], ["O", 0.1398, 0.8933, 0.3439], ["Mg", 0.1934, 0.5205, 0.8977], ["Zr", 0.5855, 0.4407, 0.6327], ["Mg", 0.7923, 0.2131, 0.4201], ["Mg", 0.0323, 0.3326, 0.7815], ["Zr", 0.3664, 0.1384, 0.5512], ["Zr", 0.2345, 0.6753, 0.1284], ["O", 0.5795, 0.8315, 0.3628], ["O", 0.8757, 0.4046, 0.8274]]}, "structure_after_r2scan": {"lattice_angstrom": [[10.937, -0.028, -0.133], [-0.028, 11.331, 0.017], [-0.133, 0.017, 11.217]], "sites_fractional": [["Zr", 0.7228, 0.4843, 0.3884], ["Mg", 0.6948, 0.0134, 0.9663], ["Mg", 0.2582, 0.2837, 0.3323], ["Mg", 0.8613, 0.0002, 0.4955], ["Mg", 0.0256, 0.308, 0.4863], ["O", 0.0499, 0.6403, 0.4603], ["O", 0.197, 0.3432, 0.8525], ["O", 0.4785, 0.2462, 0.1955], ["Mg", 0.6549, 0.131, 0.6739], ["Zr", 0.291, 0.9201, 0.9849], ["O", 0.6957, 0.8441, 0.6132], ["O", 0.0952, 0.6376, 0.9696], ["Mg", 0.1833, 0.7602, 0.4657], ["O", 0.8531, 0.3721, 0.4598], ["O", 0.35, 0.7491, 0.2537], ["O", 0.2442, 0.1061, 0.3132], ["O", 0.4306, 0.3155, 0.9588], ["O", 0.568, 0.5866, 0.4837], ["O", 0.7119, 0.1816, 0.2716], ["Mg", 0.1352, 0.4215, 0.1835], ["O", 0.6577, 0.303, 0.7188], ["Mg", 0.7063, 0.6855, 0.5519], ["Mg", 0.8139, 0.0541, 0.2022], ["Mg", 0.4943, 0.8142, 0.1585], ["Zr", 0.7396, 0.8062, 0.2756], ["Zr", 0.4873, 0.6624, 0.8793], ["Zr", 0.8314, 0.8809, 0.7436], ["O", 0.6054, 0.5373, 0.7991], ["O", 0.402, 0.9645, 0.8436], ["Mg", 0.9638, 0.5853, 0.0786], ["O", 0.3941, 0.2278, 0.7139], ["Mg", 0.4453, 0.7129, 0.4121], ["Mg", 0.0724, 0.0604, 0.3196], ["O", 0.5592, 0.1171, 0.9793], ["O", 0.3861, 0.7588, 0.0099], ["O", 0.3413, 0.5702, 0.8137], ["O", 0.9154, 0.7105, 0.75], ["Mg", 0.0422, 0.7796, 0.8896], ["O", 0.3952, 0.2773, 0.4478], ["Zr", 0.4176, 0.1561, 0.8817], ["O", 0.7829, 0.6678, 0.3974], ["Mg", 0.8029, 0.5721, 0.8097], ["O", 0.7616, 0.5285, 0.6215], ["Mg", 0.1658, 0.2476, 0.993], ["Mg", 0.7667, 0.7786, 0.0162], ["O", 0.6977, 0.364, 0.0292], ["O", 0.1008, 0.5964, 0.2223], ["O", 0.8412, 0.9356, 0.3399], ["O", 0.1108, 0.3755, 0.3545], ["Mg", 0.5856, 0.9609, 0.4897], ["Mg", 0.1756, 0.5336, 0.3875], ["O", 0.2737, 0.1057, 0.9875], ["O", 0.6127, 0.3591, 0.4717], ["O", 0.8069, 0.6044, 0.9862], ["O", 0.7078, 0.0101, 0.7921], ["O", 0.8983, 0.8913, 0.9244], ["Mg", 0.0266, 0.8646, 0.1968], ["Zr", 0.8732, 0.3112, 0.9833], ["O", 0.9991, 0.4039, 0.0678], ["O", 0.0078, 0.1997, 0.9202], ["O", 0.4064, 0.4624, 0.6171], ["O", 0.2431, 0.2878, 0.1449], ["O", 0.2706, 0.5107, 0.0628], ["O", 0.3279, 0.4566, 0.2852], ["O", 0.1926, 0.2519, 0.5739], ["Zr", 0.6868, 0.5366, 0.1132], ["Zr", 0.3257, 0.9386, 0.3298], ["O", 0.8036, 0.1432, 0.036], ["Mg", 0.6366, 0.2143, 0.1123], ["Mg", 0.0393, 0.6341, 0.6349], ["Mg", 0.945, 0.6305, 0.3205], ["O", 0.9451, 0.9688, 0.6467], ["O", 0.518, 0.5289, 0.019], ["O", 0.6387, 0.707, 0.1435], ["Zr", 0.4142, 0.4078, 0.1342], ["O", 0.1558, 0.836, 0.0797], ["O", 0.8994, 0.742, 0.1807], ["Mg", 0.561, 0.8969, 0.7516], ["Mg", 0.4315, 0.4603, 0.4298], ["Mg", 0.5751, 0.3976, 0.9016], ["Zr", 0.2659, 0.3696, 0.6859], ["O", 0.7146, 0.9217, 0.1198], ["O", 0.1851, 0.7446, 0.6467], ["O", 0.6363, 0.7867, 0.8795], ["Zr", 0.2892, 0.8831, 0.6947], ["O", 0.3088, 0.6142, 0.4691], ["O", 0.177, 0.8851, 0.8422], ["O", 0.3481, 0.8511, 0.4887], ["O", 0.4373, 0.763, 0.7192], ["O", 0.8275, 0.5094, 0.2355], ["O", 0.4579, 0.0568, 0.4051], ["O", 0.9741, 0.1328, 0.4409], ["Mg", 0.3292, 0.6284, 0.6452], ["Mg", 0.0583, 0.1086, 0.6118], ["Mg", 0.8295, 0.3602, 0.649], ["Mg", 0.9555, 0.0496, 0.994], ["O", 0.9623, 0.2506, 0.6487], ["O", 0.3874, 0.9637, 0.1538], ["O", 0.222, 0.0269, 0.6094], ["O", 0.5844, 0.4674, 0.2515], ["O", 0.7138, 0.0945, 0.5158], ["O", 0.9927, 0.0312, 0.1639], ["O", 0.1183, 0.4804, 0.6802], ["Mg", 0.3423, 0.138, 0.1575], ["Mg", 0.5478, 0.2132, 0.3586], ["O", 0.4983, 0.0288, 0.6365], ["O", 0.1394, 0.8896, 0.3415], ["Mg", 0.2002, 0.5175, 0.8994], ["Zr", 0.5895, 0.4476, 0.6342], ["Mg", 0.8017, 0.2114, 0.418], ["Mg", 0.0307, 0.3277, 0.7836], ["Zr", 0.3627, 0.1353, 0.5517], ["Zr", 0.2348, 0.6742, 0.1233], ["O", 0.5713, 0.8354, 0.3504], ["O", 0.8766, 0.4051, 0.8273]]}, "run_times": ["r²SCAN and HSE06 on the channel's crystal in our DFT code (8 atoms): 8 s on 16 vCPUs (Intel Xeon).", "melt, quench and vibrations of the glass with PET-MAD, 6 runs (115 atoms): 1,404 to 2,401 s each on 4 vCPUs (AMD EPYC, Intel Xeon).", "r²SCAN relaxation of the glass in our DFT code, 6 runs (115 atoms): 132 to 711 s each on 16 vCPUs (AMD EPYC, Intel Xeon).", "levels of the glass in our DFT code, once with HSE06 and twice with dielectric-dependent PBE0, 6 runs (115 atoms): 248 to 459 s each on 16 vCPUs (AMD EPYC, Intel Xeon).", "melt and quench of the insulator on the channel with PET-MAD, 10 runs (288 atoms): 887 to 1,908 s each on 16 vCPUs (AMD EPYC, Intel Xeon).", "r²SCAN relaxation of the stack in our DFT code, 10 runs (384 atoms): 233 to 343 s each on 16 vCPUs (AMD EPYC)."]}